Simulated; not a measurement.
{"title": "Selective deposition: binding and first reactions of Hf(MeCp)₂Me(OMe) [methoxo(methyl)bis(methylcyclopentadienyl)hafnium] on Si(110), with one H on each top Si atom", "notation": "A star marks what is bound to the surface. MeCp is methylcyclopentadienyl, Me is methyl and OMe is methoxo.", "series": [{"series": "Selective deposition: Hf(MeCp)₂Me(OMe) [methoxo(methyl)bis(methylcyclopentadienyl)hafnium] on each surface", "what_changes": "the surface"}, {"series": "Selective deposition: each precursor on Si(110), with one H on each top Si atom", "what_changes": "the precursor"}], "method": {"slab": "The slab was cut from the bulk crystal, with 5 atomic layers and an H-capped back. The lowest layer and its H are held. For this record DFT relaxed all but the 24 held atoms of the slab's 84 (Si₆₀H₂₄), in a periodic cell of 11.53 by 10.87 Å at 90° (1.25 nm²) that is 32.5 Å high.", "dft": "Plane-wave PAW DFT in our DFT code, with a cutoff of 540 eV (around which the plane waves fade out), a 2×2 mesh of k-points shifted from Γ by 0.5 and 0.5 of a step, Gaussian smearing of 0.01 eV and a dipole correction. Each gas is one molecule in a box, at the same cutoff. Structures were converged on r²SCAN+rVV10's own forces, to 0.03 eV/Å unless a doubt says otherwise, by our optimiser, in which a learned potential only chooses the next point. Each energy is then a single point with a search for lower electronic states, magnetic ones included. The values in HSE06-D3(BJ), optB88-vdW, rev-vdW-DF2 and ωB97M-V are such single points on r²SCAN+rVV10's structures, and not those methods' own minima or saddles. VASP 6.6.1 repeated r²SCAN+rVV10's single points, with its own PAW datasets and a cutoff of 600 eV. ωB97M-V was run only where r²SCAN+rVV10 gives the slab a gap of over 1.2 eV in all the states concerned.", "search_for_poses": "Poses of the whole molecule were proposed by the learned potential PET-MAD-S 1.6.0 and another learned potential, from 240 starts and by brief heating. DFT relaxed 6 of the lowest. The bound state is the lowest that stayed whole, of those and of the reactions' own starts, and a lower one may exist.", "search_for_reactions": "The sorts of reaction were chosen by rule, from the molecule's groups and the face's sites. Each was searched with the potential PET-MAD (PET-MAD-S 1.6, learned from r²SCAN without spin), with D3(BJ) added, from many docked starts at a few sites of each kind and from the lowest poses, by climbing from half-made bonds and by driving them. A second search with a learned potential proposed further paths. DFT followed the likeliest paths of the likeliest sorts, going by their tops and by how firmly their products are held. A product is its own path's, and a lower one may lie at another site. A saddle has a negative curvature in DFT, and was followed down on both sides. No barrier was searched for between the gas, the bound state and a path's own start. A lower path, or another reaction altogether, may exist.", "warnings": "The optimiser's points go through the program's interface for dynamics, which can warn of a trajectory's energy whenever the search jumps to an unrelated structure. A real change of electronic state at a given structure shows against its single point, and is then listed as a doubt.", "states": "All of these are r²SCAN+rVV10's, unless a key names another method. An atom's number is its place in the cell, and a bonded neighbour is any atom within about 1.3 times the sum of the covalent radii, which at a saddle can be a mere contact. Energies count from the surface before the step, with any arriving gas far away. An imaginary wavenumber is from DFT's curvature along a direction that the optimiser's model gave, so its size is a lower limit. Bader's charges are left out where their basins were doubtful, and on a slab with covalent bonds between like atoms, where their signs can mislead. Löwdin's are on another scale, and are too positive by the electrons that their orbitals miss, as their mean shows. A slab's gap and edges are those of the whole thin slab at its k-points, surface states and underside included, so they aren't the material's own. Those points omit Γ, so they can overstate even the slab's gap, and serve only to compare states. Where a molecule has no bound empty level, its LUMO is a state of its box. The dipole is the whole cell's, and is positive where its positive end is on top. Lists of vibrations hold the other atoms still, and so can give a smaller imaginary one. Positions are those of the molecule and the atoms that hold it, with the vacuum along +z."}, "known_errors": ["This method's transition states missed our check against measurements: r²SCAN+rVV10 put 18 of 19, mostly of small molecules on silicon and metals, lower against the gas than experiments do, and was off by 0.38 eV on average (76% of their mean size, or 3.7 decades in a rate at 250 °C), and rev-vdW-DF2 by 0.30 eV (59%). A second check judged r²SCAN+rVV10's mean errors by pass marks that we fixed beforehand. Its measurements are mostly of small molecules, and its desorptions mostly of weakly bound ones, near 200 K. The 55 free-energy barriers to desorption from metals were 22% off, mostly too high, which passes, but is no better than guessing one value for all (rev-vdW-DF2 was 30% off, mostly too low, and misses). Without Au and Ag r²SCAN+rVV10's error is 32%, which would miss. The 31 on bare oxides and graphite were 18% off, which passes (rev-vdW-DF2 was 29% off, and misses). The 20 prefactors of desorption were 1.5 decades off, mostly too high, which only just passes, but is no better than guessing one value for all. The 16 free-energy barriers to a first reaction on metals were 26% off, mostly too low, which misses (rev-vdW-DF2 was 26% off, mostly too low, and misses). The 14 free-energy barriers to a layer's decomposition on metals were 51% off, mostly too high, which misses, and is no better than guessing one value for all (rev-vdW-DF2 was 50% off, and misses). The worst was four times too high, in a perfect layer that left its fragments no free site, and 3 more layers gave no value. The 10 chances that a precursor reacts at a collision were 4.2 decades off, too high in 8, which misses, and is no better than guessing one value for all (rev-vdW-DF2 was 4.0 decades off, too high in 8, and misses). About half of those references are our estimates from the dose that saturates a face, whereas the calculation is for its best site. The 12 chances that H₂ or CH₄ reacts at a collision with a metal were 1.6 decades off, too high in 12, which passes (rev-vdW-DF2 was 1.0 decades off, too high in 10, and passes). The 43 full layers' densities were 27% off, which misses. On metals the outcome was right for 42 of 43 molecules that react on heating, and 18 of 27 that leave whole, which misses. Another 5 of its slowest cases hadn't ended. No rate was checked for a precursor of Mo, Ru or Hf, on a native oxide, or for any precursor on a layer.", "In r²SCAN+rVV10, 39 bound states moved by 0.02 eV on average (1% of the binding), and by 0.2 eV at most. The tops of 34 fastest reactions moved by 0.11 eV (11% of the barrier): four were lower by 0.1 to 0.5 eV, and three were higher, the worst by 0.8 and 1.2 eV. Once a slower reaction's top fell by 0.5 eV, which made it the fastest. Both searches share their potentials and their rules for sites, so they can miss the same path.", "Outside the rates, energies are electronic ones, extrapolated to no smearing, with no zero-point, thermal or entropy terms and no spin–orbit coupling. They hold for this slab and coverage, and the slab's size wasn't varied for this case.", "The face is one ideal slab, without steps, defects or impurities other than any that its description names, and it carries one such molecule in each cell.", "These are calculated steps on ideal slabs, and no forecast of whether or where a film grows, even where the methods agree. A rule that we built on such steps called 22 of 50 published cases of selective deposition rightly (44%), where always saying “no selectivity” gets 25."], "binding": {"value": {"quantity": "adsorption energy, which is negative where it binds. With its sign turned it's the barrier to desorption, if none lies in the way of adsorption", "eV": {"r²SCAN+rVV10": -0.57, "HSE06-D3(BJ)": -0.72, "optB88-vdW": -0.81, "rev-vdW-DF2": -0.57, "ωB97M-V": -0.71, "r²SCAN+rVV10 in VASP": -0.59}, "agreement": "The slab's 5 methods with dispersion agree on the sign, and span 0.24 eV, or 42% of r²SCAN+rVV10's value."}, "relaxed_poses_above_the_lowest_in_r²SCAN+rVV10_eV": "0.00, 0.00, 0.00, 0.01, 0.01, 0.02. These are the relaxations' own energies, before any search for a lower magnetic state.", "held_by": "no bond or hydrogen bond, going by distances", "shortest_distances_Å": {"its H to the face's Si": 3.06}, "states": {"the surface alone": {"bonded_neighbours_Å": {"Si60": "H84 1.50, Si51 2.34, Si53 2.34, Si42 2.35", "H78": "Si54 1.50"}, "loewdin_charges_e": {"Si60": 0.14, "H78": -0.05, "mean of all atoms": 0.04}, "gap_eV": {"r²SCAN+rVV10": 2.07, "HSE06-D3(BJ)": 2.5}, "band_edges_from_the_vacuum_eV": {"r²SCAN+rVV10": {"highest_filled": -5.3, "lowest_empty": -3.23}, "HSE06-D3(BJ)": {"highest_filled": -5.52, "lowest_empty": -3.02}}, "dipole_e_Å": 0.0}, "the free molecule": {"bonded_neighbours_Å": {"Hf85": "O117 1.93, 11 C at 2.26 to 2.56", "H92": "C86 1.08", "H105": "C99 1.08"}, "loewdin_charges_e": {"Hf85": 1.31, "H92": 0.2, "H105": 0.2, "mean of all atoms": 0.04}, "homo_lumo_gap_eV": {"r²SCAN+rVV10": 4.4, "HSE06-D3(BJ)": 5.19}}, "the bound molecule": {"bonded_neighbours_Å": {"Si60": "H84 1.49, Si53 2.34, Si42 2.35, Si51 2.35", "H78": "Si54 1.49", "Hf85": "O117 1.93, 11 C at 2.25 to 2.56", "H92": "C86 1.08", "H105": "C99 1.08"}, "loewdin_charges_e": {"Si60": 0.13, "H78": -0.06, "Hf85": 1.31, "H92": 0.18, "H105": 0.18, "mean of all atoms": 0.04}, "gap_eV": {"r²SCAN+rVV10": 1.99, "HSE06-D3(BJ)": 2.5}, "dipole_e_Å": -0.21}}, "vibrations": {"method": "r²SCAN+rVV10, harmonic, with imaginary wavenumbers written as negative", "moving_atoms": "C14H20HfO", "zero_point_energy_less_the_reactants_eV": 0.0, "wavenumbers_per_cm": [3231, 3231, 3220, 3219, 3211, 3208, 3203, 3192, 3107, 3106, 3076, 3075, 3069, 3065, 3019, 3017, 3009, 3001, 2989, 2946, 1525, 1524, 1497, 1488, 1484, 1483, 1474, 1470, 1468, 1445, 1440, 1437, 1429, 1425, 1412, 1401, 1395, 1379, 1377, 1269, 1259, 1258, 1252, 1185, 1173, 1173, 1165, 1095, 1087, 1070, 1064, 1054, 1047, 1046, 1044, 991, 990, 953, 952, 904, 900, 872, 870, 865, 854, 810, 805, 796, 795, 650, 643, 640, 635, 629, 628, 623, 574, 473, 459, 347, 341, 338, 335, 290, 284, 276, 256, 232, 223, 204, 191, 180, 153, 146, 139, 130, 121, 98, 89, 73, 63, 59, 36, 33, 24, 13, 11, 2]}, "positions_Å": "Si42 0.00 6.80 12.95; Si51 -1.92 4.09 14.89; Si53 1.92 4.08 14.87; Si54 1.93 9.51 14.86; Si60 0.00 5.43 14.86; H78 1.95 8.61 16.04; H84 0.03 6.33 16.06; Hf85 0.31 6.39 19.98; C86 0.21 8.43 18.54; C87 1.37 8.63 19.34; C88 2.78 8.67 18.87; C89 0.92 8.77 20.67; C90 -0.50 8.71 20.69; C91 -0.94 8.52 19.37; H92 0.20 8.28 17.47; H93 3.02 9.65 18.44; H94 2.97 7.91 18.11; H95 3.47 8.48 19.70; H96 1.56 8.90 21.53; H97 -1.12 8.78 21.57; H98 -1.96 8.42 19.05; C99 -0.47 4.50 18.51; C100 -0.40 3.94 19.80; C101 0.51 2.84 20.23; C102 -1.37 4.59 20.60; C103 -2.04 5.55 19.80; C104 -1.48 5.50 18.50; H105 0.17 4.23 17.68; H106 1.26 2.62 19.46; H107 -0.04 1.92 20.41; H108 1.05 3.09 21.15; H109 -1.56 4.39 21.64; H110 -2.83 6.20 20.13; H111 -1.76 6.12 17.66; C112 0.59 6.11 22.20; H113 0.77 5.06 22.45; H114 1.46 6.68 22.54; H115 -0.26 6.44 22.81; C116 3.04 4.93 18.98; O117 2.07 5.80 19.47; H118 2.65 4.31 18.17; H119 3.40 4.27 19.78; H120 3.90 5.49 18.60"}, "reactions": [{"sort": "exchange of its Me with the face's Si–H", "equation": "Si–H* + Hf(MeCp)₂Me(OMe) → Si–Hf(MeCp)₂(OMe)* + CH₄", "reacting_bonds": {"where_the_path's_search_began": "at a SiH bonded to three Si, with that group's own hydrogen", "bonds_to_form": ["H76–C112", "Hf85–Si52"], "bonds_to_break": ["Si52–H76", "Hf85–C112"]}, "outcome": "Two saddles were found on the path. The product has a lower form, which a learned potential found and DFT relaxed, and the way to it wasn't calculated.", "values": [{"quantity": "barrier, from the bound molecule to the highest saddle", "eV": {"r²SCAN+rVV10": 1.49, "HSE06-D3(BJ)": 1.43, "optB88-vdW": 1.53, "rev-vdW-DF2": 1.43, "r²SCAN+rVV10 in VASP": 1.48}, "agreement": "The slab's 4 methods with dispersion span 0.10 eV, or 7% of r²SCAN+rVV10's value."}, {"quantity": "energy of the highest saddle, from the reactants apart", "eV": {"r²SCAN+rVV10": 0.92, "HSE06-D3(BJ)": 0.71, "optB88-vdW": 0.71, "rev-vdW-DF2": 0.86, "r²SCAN+rVV10 in VASP": 0.89}, "agreement": "The slab's 4 methods with dispersion agree on the sign, and span 0.21 eV, or 23% of r²SCAN+rVV10's value."}, {"quantity": "reaction energy with all the products on the surface, from the reactants apart"}, {"quantity": "reaction energy with the by-product in the gas, from the reactants apart", "eV": {"r²SCAN+rVV10": -0.38, "HSE06-D3(BJ)": -0.71, "optB88-vdW": -0.61, "rev-vdW-DF2": -0.44, "r²SCAN+rVV10 in VASP": -0.39}, "agreement": "The slab's 4 methods with dispersion agree on the sign, and span 0.33 eV, or 87% of r²SCAN+rVV10's value."}, {"quantity": "the same, with the product in its settled form", "eV": {"r²SCAN+rVV10": -0.63, "HSE06-D3(BJ)": -0.93, "optB88-vdW": -0.82, "rev-vdW-DF2": -0.66, "r²SCAN+rVV10 in VASP": -0.64}, "agreement": "The slab's 4 methods with dispersion agree on the sign, and span 0.30 eV, or 48% of r²SCAN+rVV10's value."}, {"quantity": "desorption energy of the by-product, which includes the surface's relaxation afterwards, with no barrier searched for"}], "notes": ["Where two minima follow each other on the path, the saddle between them wasn't located. They can differ in conformation or in bonding.", "HSE06-D3(BJ)'s values are less sure, since the program warned of the path's end and the surface after the step (dispersion reference change)."], "states": [{"state": "the path's start", "is": "a minimum", "energy_eV": -0.54, "lengths_Å": {"H76–C112": 2.73, "Hf85–Si52": 4.96, "Si52–H76": 1.49, "Hf85–C112": 2.26}, "bonded_neighbours_Å": {"Si52": "H76 1.49, Si59 2.34, Si57 2.35, Si47 2.35", "H76": "Si52 1.49", "Hf85": "O117 1.94, 11 C at 2.26 to 2.57", "C112": "H114 1.09, H115 1.10, H113 1.10, Hf85 2.26"}, "loewdin_charges_e": {"Si52": 0.14, "H76": -0.04, "Hf85": 1.31, "C112": -0.78, "mean of all atoms": 0.04}, "gap_eV": {"r²SCAN+rVV10": 2.06, "HSE06-D3(BJ)": 2.5}, "dipole_e_Å": 0.25}, {"state": "saddle 1", "is": "a saddle", "energy_eV": 0.92, "lengths_Å": {"H76–C112": 1.3, "Hf85–Si52": 4.34, "Si52–H76": 2.01, "Hf85–C112": 2.4}, "angles_deg": {"Si52–H76–C112": 150, "Hf85–C112–H76": 83, "H76–Si52–Hf85": 22, "C112–Hf85–Si52": 46}, "imaginary_wavenumber_per_cm": 866, "bonded_neighbours_Å": {"Si52": "Si59 2.35, Si57 2.35, Si47 2.38", "H76": "C112 1.30", "Hf85": "O117 1.91, H115 2.16, 11 C at 2.40 to 2.57", "C112": "H113 1.09, H114 1.09, H115 1.13, H76 1.30, Hf85 2.40"}, "loewdin_charges_e": {"Si52": -0.19, "H76": 0.16, "Hf85": 1.31, "C112": -0.69, "mean of all atoms": 0.04}, "gap_eV": {"r²SCAN+rVV10": 1.85, "HSE06-D3(BJ)": 2.27}, "dipole_e_Å": 1.22, "other_bonds_since_the_reactants": "Hf85–H115 formed"}, {"state": "intermediate 1", "is": "a minimum", "energy_eV": 0.78, "lengths_Å": {"H76–C112": 1.12, "Hf85–Si52": 4.67, "Si52–H76": 2.62, "Hf85–C112": 2.55}, "other_bonds_since_the_reactants": "H76–Hf85 and Hf85–H115 formed"}, {"state": "intermediate 2", "is": "a minimum", "energy_eV": 0.76, "lengths_Å": {"H76–C112": 1.12, "Hf85–Si52": 4.71, "Si52–H76": 2.65, "Hf85–C112": 2.54}, "other_bonds_since_the_reactants": "H76–Hf85 and Hf85–H115 formed"}, {"state": "saddle 2", "is": "a saddle", "energy_eV": 0.83, "lengths_Å": {"H76–C112": 1.13, "Hf85–Si52": 4.31, "Si52–H76": 2.75, "Hf85–C112": 2.67}, "angles_deg": {"Si52–H76–C112": 144, "Hf85–C112–H76": 57, "H76–Si52–Hf85": 28, "C112–Hf85–Si52": 59}, "imaginary_wavenumber_per_cm": 40, "bonded_neighbours_Å": {"Si52": "Si59 2.36, Si57 2.36, Si47 2.38", "H76": "C112 1.13, Hf85 2.27", "Hf85": "O117 1.89, H76 2.27, 11 C at 2.45 to 2.67", "C112": "H113 1.09, H114 1.09, H115 1.09, H76 1.13, Hf85 2.67"}, "loewdin_charges_e": {"Si52": -0.33, "H76": 0.19, "Hf85": 1.34, "C112": -0.61, "mean of all atoms": 0.04}, "gap_eV": {"r²SCAN+rVV10": 1.13, "HSE06-D3(BJ)": 1.62}, "dipole_e_Å": 1.73}, {"state": "the path's end", "is": "a minimum", "energy_eV": -0.55, "lengths_Å": {"H76–C112": 1.09, "Hf85–Si52": 3.04, "Si52–H76": 6.49, "Hf85–C112": 5.79}, "bonded_neighbours_Å": {"Si52": "Si57 2.37, Si59 2.39, Si47 2.44, Hf85 3.04", "H76": "C112 1.09", "Hf85": "O117 1.91, 10 C at 2.46 to 2.60, Si52 3.04", "C112": "H113 1.09, H76 1.09, H115 1.09, H114 1.09"}, "loewdin_charges_e": {"Si52": -0.2, "H76": 0.2, "Hf85": 1.24, "C112": -0.64, "mean of all atoms": 0.04}, "gap_eV": {"r²SCAN+rVV10": 2.02, "HSE06-D3(BJ)": 2.45}, "dipole_e_Å": 0.82}, {"state": "the surface after the step", "is": "a minimum", "lengths_Å": {"Hf85–Si52": 3.04}, "bonded_neighbours_Å": {"Si52": "Si57 2.37, Si59 2.39, Si47 2.44, Hf85 3.04", "Hf85": "O117 1.90, 10 C at 2.47 to 2.60, Si52 3.04"}, "loewdin_charges_e": {"Si52": -0.2, "Hf85": 1.24, "mean of all atoms": 0.04}, "gap_eV": {"r²SCAN+rVV10": 2.02, "HSE06-D3(BJ)": 2.45}, "band_edges_from_the_vacuum_eV": {"r²SCAN+rVV10": {"highest_filled": -4.09, "lowest_empty": -2.07}, "HSE06-D3(BJ)": {"highest_filled": -4.3, "lowest_empty": -1.84}}, "dipole_e_Å": 0.83}, {"state": "the leaving gas", "is": "a molecule of CH₄", "lengths_Å": {"H76–C112": 1.09}, "bonded_neighbours_Å": {"H76": "C112 1.09", "C112": "H115 1.09, H113 1.09, H114 1.09, H76 1.09"}, "loewdin_charges_e": {"H76": 0.21, "C112": -0.65, "mean of all atoms": 0.04}, "homo_lumo_gap_eV": {"r²SCAN+rVV10": 9.74, "HSE06-D3(BJ)": 10.18}}, {"state": "the settled product", "bonded_neighbours_Å": {"Si52": "Si59 2.37, Si57 2.38, Si47 2.44, Hf85 2.97", "Hf85": "O117 1.91, 10 C at 2.48 to 2.55, Si52 2.97"}, "loewdin_charges_e": {"Si52": -0.2, "Hf85": 1.22, "mean of all atoms": 0.04}, "gap_eV": {"r²SCAN+rVV10": 2.02, "HSE06-D3(BJ)": 2.46}, "dipole_e_Å": 0.82}], "vibrations_at_its_top": {"method": "r²SCAN+rVV10, harmonic, with imaginary wavenumbers written as negative", "moving_atoms": "C14H21HfOSi", "zero_point_energy_less_the_reactants_eV": -0.0, "wavenumbers_per_cm": [3233, 3230, 3221, 3215, 3210, 3206, 3204, 3199, 3138, 3125, 3112, 3087, 3085, 3077, 3063, 3035, 3021, 3020, 2965, 2634, 1533, 1524, 1521, 1493, 1487, 1483, 1479, 1473, 1471, 1468, 1462, 1442, 1435, 1432, 1422, 1414, 1403, 1398, 1374, 1372, 1310, 1265, 1258, 1256, 1247, 1175, 1172, 1151, 1097, 1087, 1077, 1068, 1064, 1054, 1043, 1042, 1040, 992, 989, 952, 951, 916, 913, 881, 871, 869, 861, 823, 821, 811, 800, 689, 644, 641, 635, 634, 627, 624, 522, 491, 430, 410, 356, 352, 343, 336, 334, 331, 324, 298, 291, 278, 255, 244, 215, 204, 186, 180, 177, 160, 150, 145, 132, 118, 88, 77, 67, 49, 44, 42, 31, 24, 16, -871]}, "positions_Å": {"saddle 1": "Si47 9.61 8.22 13.08; Si52 9.63 9.44 15.13; Si57 7.75 10.84 14.86; Si59 11.49 10.84 14.85; H76 9.54 8.62 16.96; Hf85 9.92 9.17 19.45; C86 12.06 9.30 20.69; C87 12.45 9.37 19.32; C88 13.10 10.53 18.65; C89 12.09 8.14 18.72; C90 11.56 7.28 19.73; C91 11.56 7.99 20.94; H92 12.20 10.08 21.42; H93 12.65 10.74 17.68; H94 14.16 10.32 18.48; H95 13.03 11.43 19.27; H96 12.21 7.89 17.68; H97 11.23 6.27 19.58; H98 11.21 7.62 21.90; C99 8.44 10.64 20.85; C100 7.55 10.05 19.91; C101 6.76 10.75 18.86; C102 7.53 8.67 20.18; C103 8.40 8.39 21.27; C104 8.96 9.62 21.68; H105 8.69 11.69 20.90; H106 5.79 11.08 19.26; H107 6.55 10.10 18.01; H108 7.27 11.63 18.48; H109 6.95 7.94 19.63; H110 8.58 7.42 21.71; H111 9.65 9.77 22.50; C112 9.14 7.67 17.75; H113 8.09 7.65 17.48; H114 9.67 6.89 17.20; H115 9.17 7.25 18.80; C116 9.96 12.15 18.16; O117 10.10 10.79 18.45; H118 9.45 12.27 17.21; H119 10.94 12.63 18.09; H120 9.37 12.65 18.94", "the surface after the step": "Si47 9.60 8.20 13.18; Si52 9.58 9.40 15.30; Si57 7.74 10.83 14.88; Si59 11.46 10.81 14.93; Hf85 9.55 9.05 18.32; C86 11.40 8.61 19.95; C87 12.04 9.04 18.75; C88 12.85 10.28 18.61; C89 11.77 8.07 17.77; C90 11.03 7.01 18.37; C91 10.83 7.33 19.72; H92 11.41 9.15 20.89; H93 12.66 10.79 17.66; H94 13.92 10.04 18.65; H95 12.64 10.98 19.42; H96 12.11 8.09 16.75; H97 10.68 6.12 17.87; H98 10.31 6.73 20.44; C99 7.72 9.59 20.02; C100 7.07 9.70 18.77; C101 6.35 10.92 18.29; C102 7.12 8.42 18.16; C103 7.75 7.52 19.06; C104 8.11 8.25 20.21; H105 7.86 10.40 20.72; H106 5.55 11.17 19.00; H107 5.90 10.77 17.32; H108 7.01 11.79 18.22; H109 6.71 8.15 17.20; H110 7.92 6.47 18.88; H111 8.59 7.87 21.10; C116 9.75 12.29 18.57; O117 9.85 10.93 18.33; H118 9.24 12.78 17.74; H119 10.75 12.74 18.68; H120 9.18 12.48 19.49"}}, {"sort": "a swap of its Me for the hydrogen of the face's Si–H", "equation": "Si–H* + Hf(MeCp)₂Me(OMe) → Si–Me* + HfH(MeCp)₂(OMe)", "reacting_bonds": {"where_the_path's_search_began": "at a SiH bonded to three Si", "bonds_to_form": ["Si52–C112", "Hf85–H76"], "bonds_to_break": ["Si52–H76"], "bonds_free_to_break_or_stay": ["Hf85–C112"]}, "outcome": "One saddle was found on the path.", "values": [{"quantity": "barrier, from the bound molecule to the highest saddle", "eV": {"r²SCAN+rVV10": 2.04, "HSE06-D3(BJ)": 1.99, "optB88-vdW": 2.1, "rev-vdW-DF2": 2.02, "ωB97M-V": 2.15, "r²SCAN+rVV10 in VASP": 2.04}, "agreement": "The slab's 5 methods with dispersion span 0.16 eV, or 8% of r²SCAN+rVV10's value."}, {"quantity": "energy of the highest saddle, from the reactants apart", "eV": {"r²SCAN+rVV10": 1.47, "HSE06-D3(BJ)": 1.27, "optB88-vdW": 1.28, "rev-vdW-DF2": 1.45, "ωB97M-V": 1.44, "r²SCAN+rVV10 in VASP": 1.45}, "agreement": "The slab's 5 methods with dispersion agree on the sign, and span 0.20 eV, or 14% of r²SCAN+rVV10's value."}, {"quantity": "reaction energy with all the products on the surface, from the reactants apart"}, {"quantity": "reaction energy with the by-product in the gas, from the reactants apart", "eV": {"r²SCAN+rVV10": -0.19, "HSE06-D3(BJ)": -0.27, "optB88-vdW": -0.2, "rev-vdW-DF2": -0.22, "ωB97M-V": -0.22, "r²SCAN+rVV10 in VASP": -0.19}, "agreement": "The slab's 5 methods with dispersion agree on the sign, and span 0.08 eV, or 42% of r²SCAN+rVV10's value."}, {"quantity": "desorption energy of the by-product, which includes the surface's relaxation afterwards, with no barrier searched for"}], "states": [{"state": "the saddle", "is": "a saddle", "energy_eV": 1.47, "lengths_Å": {"Si52–C112": 1.96, "Hf85–H76": 2.98, "Si52–H76": 1.62, "Hf85–C112": 2.77}, "angles_deg": {"H76–Si52–C112": 80, "Hf85–C112–Si52": 112, "Si52–H76–Hf85": 114, "C112–Hf85–H76": 47}, "imaginary_wavenumber_per_cm": 84, "bonded_neighbours_Å": {"Si52": "H76 1.62, C112 1.96, Si47 2.38, Si57 2.39, Si59 2.48", "H76": "Si52 1.62", "Hf85": "O117 1.89, H114 2.27, 11 C at 2.46 to 2.77", "C112": "H115 1.09, H113 1.10, H114 1.10, Si52 1.96, Hf85 2.77"}, "loewdin_charges_e": {"Si52": 0.34, "H76": -0.23, "Hf85": 1.32, "C112": -0.69, "mean of all atoms": 0.04}, "gap_eV": {"r²SCAN+rVV10": 1.65, "HSE06-D3(BJ)": 2.09}, "dipole_e_Å": 1.29, "other_bonds_since_the_reactants": "Hf85–H114 formed"}, {"state": "the path's end", "is": "a minimum", "energy_eV": -0.87, "lengths_Å": {"Si52–C112": 1.89, "Hf85–H76": 1.83, "Si52–H76": 4.88, "Hf85–C112": 5.15}, "bonded_neighbours_Å": {"Si52": "C112 1.89, Si57 2.34, Si59 2.35, Si47 2.37", "H76": "Hf85 1.83", "Hf85": "H76 1.83, O117 1.92, 10 C at 2.47 to 2.53", "C112": "H115 1.09, H113 1.09, H114 1.09, Si52 1.89"}, "loewdin_charges_e": {"Si52": 0.36, "H76": -0.25, "Hf85": 1.16, "C112": -0.72, "mean of all atoms": 0.04}, "gap_eV": {"r²SCAN+rVV10": 2.06, "HSE06-D3(BJ)": 2.5}, "dipole_e_Å": 0.39}, {"state": "the surface after the step", "is": "a minimum", "lengths_Å": {"Si52–C112": 1.89}, "bonded_neighbours_Å": {"Si52": "C112 1.89, Si57 2.34, Si59 2.34, Si47 2.36", "C112": "H115 1.09, H113 1.09, H114 1.09, Si52 1.89"}, "loewdin_charges_e": {"Si52": 0.36, "C112": -0.72, "mean of all atoms": 0.04}, "gap_eV": {"r²SCAN+rVV10": 2.06, "HSE06-D3(BJ)": 2.5}, "band_edges_from_the_vacuum_eV": {"r²SCAN+rVV10": {"highest_filled": -5.17, "lowest_empty": -3.11}, "HSE06-D3(BJ)": {"highest_filled": -5.41, "lowest_empty": -2.91}}, "dipole_e_Å": 0.08}]}, {"sort": "exchange of its OMe with the face's Si–H", "equation": "Si–H* + Hf(MeCp)₂Me(OMe) → Si–Hf(MeCp)₂Me* + MeOH", "reacting_bonds": {"where_the_path's_search_began": "at a SiH bonded to three Si, with that group's own hydrogen", "bonds_to_form": ["H76–O117", "Hf85–Si52"], "bonds_to_break": ["Si52–H76"], "bonds_free_to_break_or_stay": ["Hf85–O117"]}, "outcome": "One saddle was found on the path. The product has a lower form, which a learned potential found and DFT relaxed, and the way to it wasn't calculated.", "doubts": ["Some of these results are doubtful; see the notes after them."], "values": [{"quantity": "barrier, from the bound molecule to the highest saddle", "eV": {"r²SCAN+rVV10": 2.3, "HSE06-D3(BJ)": 2.03, "optB88-vdW": 2.27, "rev-vdW-DF2": 2.23, "ωB97M-V": 2.23, "r²SCAN+rVV10 in VASP": 2.31}, "agreement": "The slab's 5 methods with dispersion span 0.27 eV, or 12% of r²SCAN+rVV10's value."}, {"quantity": "energy of the highest saddle, from the reactants apart", "eV": {"r²SCAN+rVV10": 1.73, "HSE06-D3(BJ)": 1.31, "optB88-vdW": 1.46, "rev-vdW-DF2": 1.66, "ωB97M-V": 1.52, "r²SCAN+rVV10 in VASP": 1.72}, "agreement": "The slab's 5 methods with dispersion agree on the sign, and span 0.42 eV, or 24% of r²SCAN+rVV10's value."}, {"quantity": "reaction energy with all the products on the surface, from the reactants apart"}, {"quantity": "reaction energy with the by-product in the gas, from the reactants apart", "eV": {"r²SCAN+rVV10": 1.82, "HSE06-D3(BJ)": 1.35, "optB88-vdW": 1.63, "rev-vdW-DF2": 1.72, "ωB97M-V": 1.59, "r²SCAN+rVV10 in VASP": 1.81}, "agreement": "The slab's 5 methods with dispersion agree on the sign, and span 0.47 eV, or 26% of r²SCAN+rVV10's value."}, {"quantity": "the same, with the product in its settled form", "eV": {"r²SCAN+rVV10": 1.39, "HSE06-D3(BJ)": 0.94, "optB88-vdW": 1.2, "rev-vdW-DF2": 1.3, "ωB97M-V": 1.16, "r²SCAN+rVV10 in VASP": 1.39}, "agreement": "The slab's 5 methods with dispersion agree on the sign, and span 0.45 eV, or 32% of r²SCAN+rVV10's value."}, {"quantity": "desorption energy of the by-product, which includes the surface's relaxation afterwards, with no barrier searched for"}], "notes": ["Where two minima follow each other on the path, the saddle between them wasn't located. They can differ in conformation or in bonding.", "HSE06-D3(BJ)'s values are less sure, since the program warned of the saddle, the path's end, the surface after the step and the settled product (dispersion reference change)."], "states": [{"state": "the saddle", "is": "a saddle", "energy_eV": 1.73, "lengths_Å": {"H76–O117": 0.97, "Hf85–Si52": 3.22, "Si52–H76": 3.65, "Hf85–O117": 3.53}, "angles_deg": {"Si52–H76–O117": 124, "Hf85–O117–H76": 92, "H76–Si52–Hf85": 65, "O117–Hf85–Si52": 78}, "imaginary_wavenumber_per_cm": 38, "bonded_neighbours_Å": {"Si52": "Si59 2.37, Si57 2.38, Si47 2.49, Hf85 3.22", "H76": "O117 0.97", "Hf85": "11 C at 2.25 to 2.64, Si52 3.22", "O117": "H76 0.97, C116 1.42"}, "loewdin_charges_e": {"Si52": -0.27, "H76": 0.39, "Hf85": 1.23, "O117": -0.53, "mean of all atoms": 0.04}, "gap_eV": {"r²SCAN+rVV10": 1.98, "HSE06-D3(BJ)": 2.43}, "dipole_e_Å": 0.76}, {"state": "the path's end", "is": "a minimum", "lengths_Å": {"H76–O117": 0.96, "Hf85–Si52": 3.19, "Si52–H76": 5.13, "Hf85–O117": 5.62}, "bonded_neighbours_Å": {"Si52": "Si57 2.36, Si59 2.39, Si47 2.49, Hf85 3.19", "H76": "O117 0.96", "Hf85": "11 C at 2.26 to 2.54, Si52 3.19", "O117": "H76 0.96, C116 1.42"}, "loewdin_charges_e": {"Si52": -0.25, "Hf85": 1.21, "O117": -0.53, "mean of all atoms": 0.04}, "gap_eV": {"r²SCAN+rVV10": 1.99, "HSE06-D3(BJ)": 2.42}, "dipole_e_Å": 0.66}, {"state": "the surface after the step", "is": "a minimum", "lengths_Å": {"Hf85–Si52": 3.17}, "bonded_neighbours_Å": {"Si52": "Si57 2.36, Si59 2.39, Si47 2.49, Hf85 3.17", "Hf85": "11 C at 2.26 to 2.54, Si52 3.17"}, "loewdin_charges_e": {"Si52": -0.25, "Hf85": 1.2, "mean of all atoms": 0.04}, "gap_eV": {"r²SCAN+rVV10": 1.97, "HSE06-D3(BJ)": 2.41}, "band_edges_from_the_vacuum_eV": {"r²SCAN+rVV10": {"highest_filled": -4.12, "lowest_empty": -2.15}, "HSE06-D3(BJ)": {"highest_filled": -4.32, "lowest_empty": -1.91}}, "dipole_e_Å": 0.8}, {"state": "the settled product", "bonded_neighbours_Å": {"Si52": "Si57 2.37, Si59 2.38, Si47 2.47, Hf85 3.00", "Hf85": "11 C at 2.24 to 2.53, Si52 3.00"}, "loewdin_charges_e": {"Si52": -0.23, "Hf85": 1.19, "mean of all atoms": 0.04}, "gap_eV": {"r²SCAN+rVV10": 1.99, "HSE06-D3(BJ)": 2.43}, "dipole_e_Å": 0.75}], "notes_on_the_results": {"doubts": ["Another proposed path, which might be lower, came to nothing in DFT. The path has a hump, at which no saddle was found.", "At the saddle none of the step's own bonds is clearly forming or breaking: each is either well beyond a bond's length or little changed by the unstable mode, in which H120 moves most. So it's either a very loose saddle or that of another motion on the way, such as a group's turning. Values that rest on it are this path's, and a better path may lie lower."]}}], "other_sorts_that_were_searched": [{"sort": "scission of its Hf–Me bond", "equation": "Hf(MeCp)₂Me(OMe) → Hf(MeCp)₂(OMe)* + Me*", "outcome": "The potential ranked it behind those above, so DFT didn't follow it."}, {"sort": "a swap of its OMe for the hydrogen of the face's Si–H", "equation": "Si–H* + Hf(MeCp)₂Me(OMe) → Si–OMe* + HfH(MeCp)₂Me", "outcome": "The potential ranked it behind those above, so DFT didn't follow it."}], "rates": {"about": "Rates are by transition-state theory, from each named method's energies on r²SCAN+rVV10's structures, with a value for each temperature. The spread is the range of the methods' logarithms. rev-vdW-DF2 and optB88-vdW are close kin, so their agreement shows little. Gases are ideal, with their translation, rigid rotation, symmetry number and spin. Calculated vibrations are r²SCAN+rVV10's harmonic ones, of the whole molecule and of the surface's light atoms that it engages. A small imaginary one counts as real, and any under 50 cm⁻¹ is raised to that. Estimated vibrations come from a rule of ours, which turns a gas's rigid motions into soft vibrations and is fitted to calculated ones, so their prefactors are only typical ones. On 919 calculated states, most of them outside that fit, it misses the free energy's thermal part by 12% on average (about 13-fold in a rate at 280 °C), and by far more with bulky ligands, so it's shifted to match a like calculated state where there is one. Every site is taken to cover 0.2 nm², to match the calculated one, to ignore its neighbours and to trap each molecule that strikes it while it's empty. Desorption follows from that by detailed balance. “At once” marks a constant over kT/h, about 10¹³ s⁻¹, where this theory fails and no spread is given. A reaction's rate is how fast an unreacted site is converted for good, if that were its only reaction. A product can fall back until its by-product leaves, or until a further step uses it up, which is assumed to take a second. Only the time that a site spends unreacted is counted, so a rate can exceed that step's. The rate includes the wait for a molecule, so it can't exceed the collisions, and methods that all reach that limit may still differ on the barrier. Tunnelling, other conformers and a weakly bound molecule's free gliding are left out, so the spread isn't the whole error. These are single steps on an ideal face, and not rates of growth.", "celsius": [150, 250, 350, 450], "gas_pressure_Pa": 10, "log10_collisions_with_a_site_per_second": [4.1, 4.1, 4.0, 4.0], "the_whole_molecule": {"vibrations": "calculated", "entropy_of_adsorption_J_per_mol_K_at_250_C_and_1_bar": -197, "desorption": {"log10_rate_constant_per_second": {"r²SCAN+rVV10": [12.6, "at once", "at once", "at once"], "rev-vdW-DF2": [12.5, "at once", "at once", "at once"], "optB88-vdW": [9.6, 11.3, 12.4, 13.1], "HSE06-D3(BJ)": [10.7, 12.2, 13.1, "at once"], "ωB97M-V": [10.8, 12.3, "at once", "at once"], "spread": [3.0, null, null, null]}}, "log10_share_of_sites_taken_if_it_did_not_react": {"r²SCAN+rVV10": [-8.5, -9.6, -10.3, -10.8], "rev-vdW-DF2": [-8.4, -9.5, -10.3, -10.8], "optB88-vdW": [-5.5, -7.2, -8.3, -9.1], "HSE06-D3(BJ)": [-6.6, -8.1, -9.1, -9.8], "ωB97M-V": [-6.7, -8.2, -9.1, -9.8], "spread": [3.0, 2.4, 2.0, 1.7]}}, "reactions": [{"equation": "Si–H* + Hf(MeCp)₂Me(OMe) → Si–Hf(MeCp)₂(OMe)* + CH₄", "vibrations": "calculated", "over_its_transition_state_from_the_bound_molecule": {"log10_prefactor_per_second_at_250_C": 11.8, "arrhenius_activation_energy_eV_at_250_C": {"r²SCAN+rVV10": 1.47, "rev-vdW-DF2": 1.41, "optB88-vdW": 1.51, "HSE06-D3(BJ)": 1.41}, "log10_rate_constant_per_second": {"r²SCAN+rVV10": [-5.7, -2.3, 0.0, 1.6], "rev-vdW-DF2": [-5.0, -1.8, 2.0], "optB88-vdW": [-6.1, -2.7, 1.3], "HSE06-D3(BJ)": [-5.0, -1.8, 2.0]}}, "log10_reverse_rate_constant_per_second": {"r²SCAN+rVV10": [-5.5, -2.5, -0.5, 1.0], "rev-vdW-DF2": [-5.5, -2.5, -0.5, 1.0], "optB88-vdW": [-6.6, -3.4, -1.2, 0.3], "HSE06-D3(BJ)": [-7.2, -3.9, -1.7, 0.0], "spread": [1.7, 1.4, 1.2, 1.0]}, "desorption_of_its_by_product": {"log10_prefactor_per_second_at_250_C": 13.1, "arrhenius_activation_energy_eV_at_250_C": {"r²SCAN+rVV10": 0.06, "rev-vdW-DF2": 0.06, "optB88-vdW": 0.13, "HSE06-D3(BJ)": 0.08}, "log10_rate_constant_per_second": {"r²SCAN+rVV10": [12.4, 12.6, 12.6, 12.7], "rev-vdW-DF2": [12.4, 12.6, 12.6, 12.7], "optB88-vdW": [11.6, 11.9, 12.1, 12.2], "HSE06-D3(BJ)": [12.2, 12.4, 12.5, 12.5], "spread": [0.8, 0.7, 0.5, 0.5]}}, "log10_chance_that_a_colliding_molecule_reacts_before_it_leaves": {"r²SCAN+rVV10": [-18.2, -16.0, -14.4, -13.3], "rev-vdW-DF2": [-17.5, -15.4, -13.9, -12.8], "optB88-vdW": [-15.7, -14.0, -12.7, -11.8], "HSE06-D3(BJ)": [-15.7, -13.9, -12.7, -11.8], "spread": [2.5, 2.1, 1.7, 1.5]}, "log10_rate_per_site_per_second_if_it_were_the_only_reaction": {"r²SCAN+rVV10": [-14.1, -11.9, -10.4, -9.2], "rev-vdW-DF2": [-13.4, -11.3, -9.9, -8.8], "optB88-vdW": [-11.6, -9.9, -8.7, -7.8], "HSE06-D3(BJ)": [-11.6, -9.9, -8.7, -7.8], "spread": [2.5, 2.0, 1.7, 1.4]}}, {"equation": "Si–H* + Hf(MeCp)₂Me(OMe) → Si–Me* + HfH(MeCp)₂(OMe)", "vibrations": "calculated and estimated", "over_its_transition_state_from_the_bound_molecule": {"log10_prefactor_per_second_at_250_C": 11.8, "log10_rate_constant_per_second": {"r²SCAN+rVV10": [-12.2, -7.6, -4.5, -2.3], "rev-vdW-DF2": [-12.0, -7.5, -4.4, -2.1], "optB88-vdW": [-12.9, -8.2, -5.0, -2.7], "HSE06-D3(BJ)": [-11.6, -7.2, -4.1, -1.9], "ωB97M-V": [-13.6, -8.7, -5.4, -3.0], "spread": [2.0, 1.5, 1.3, 1.1]}}, "log10_rate_per_site_per_second_if_it_were_the_only_reaction": {"r²SCAN+rVV10": [-20.7, -17.2, -14.8, -13.1], "rev-vdW-DF2": [-20.4, -17.0, -14.7, -12.9], "optB88-vdW": [-18.4, -15.4, -13.3, -11.8], "HSE06-D3(BJ)": [-18.3, -15.2, -13.2, -11.7], "ωB97M-V": [-20.3, -16.9, -14.6, -12.9], "spread": [2.4, 2.0, 1.6, 1.4]}}, {"equation": "Si–H* + Hf(MeCp)₂Me(OMe) → Si–Hf(MeCp)₂Me* + MeOH", "vibrations": "calculated and estimated", "over_its_transition_state_from_the_bound_molecule": {"log10_prefactor_per_second_at_250_C": 11.8, "log10_rate_constant_per_second": {"r²SCAN+rVV10": [-15.9, -10.6, -7.0, -4.4], "rev-vdW-DF2": [-15.1, -10.0, -6.5, -3.9], "optB88-vdW": [-15.6, -10.4, -6.8, -4.2], "HSE06-D3(BJ)": [-12.8, -8.1, -4.9, -2.6], "ωB97M-V": [-15.1, -10.0, -6.5, -3.9], "spread": [3.1, 2.5, 2.1, 1.8]}}, "log10_rate_per_site_per_second_if_it_were_the_only_reaction": {"r²SCAN+rVV10": [-24.4, -20.2, -17.4, -15.3], "rev-vdW-DF2": [-23.5, -19.5, -16.8, -14.7], "optB88-vdW": [-21.2, -17.6, -15.2, -13.4], "HSE06-D3(BJ)": [-19.4, -16.2, -14.0, -12.3], "ωB97M-V": [-21.9, -18.2, -15.6, -13.8], "spread": [5.0, 4.0, 3.4, 3.0]}}]}, "run_times": ["relaxations with a learned potential, and not DFT, 2 runs (120 atoms): 3 to 46 s each on one shared H100.", "anneals by molecular dynamics, and relaxations with a learned potential, and not DFT, 4 runs (87 to 120 atoms): 16 to 56 s each on one shared H100.", "search for poses with the learned potential PET-MAD-S 1.6.0 and D3 (120 atoms): 1,012 s on 16 vCPUs (Intel Xeon).", "r²SCAN+rVV10 relaxation in our DFT code, with the learned potential PET-MAD choosing the steps, 17 runs (84 to 120 atoms): 37 to 417 s each on 16 vCPUs (AMD EPYC, Intel Xeon).", "r²SCAN+rVV10 single point in our DFT code, with a search for lower electronic states, 25 runs (84 to 120 atoms): 66 to 557 s each on 16 vCPUs (AMD EPYC, Intel Xeon).", "r²SCAN+rVV10 relaxation of a molecule in our DFT code, with the learned potential PET-MAD choosing the steps, 2 runs (33 to 36 atoms): 74 to 147 s each on 16 vCPUs (AMD EPYC, Intel Xeon).", "r²SCAN+rVV10 single point of a molecule in our DFT code, with a search for lower electronic states, 2 runs (33 to 36 atoms): 57 to 104 s each on 16 vCPUs (AMD EPYC, Intel Xeon).", "search for the step's paths with the learned potential PET-MAD and D3(BJ), 5 runs (120 atoms): 3,819 to 11,621 s each on 16 vCPUs (AMD EPYC, Intel Xeon).", "first guesses at the step's saddles with the learned potential PET-MAD and D3(BJ), 5 runs (120 atoms): 334 to 621 s each on 16 vCPUs (AMD EPYC, Intel Xeon).", "searches for saddles and their ends with a learned potential, and not DFT, 14 runs (120 atoms): 14 to 323 s each on one shared H100.", "checks of the proposed structures with the learned potential PET-MAD and D3(BJ), 4 runs (120 atoms): 164 to 382 s each on 8 vCPUs (AMD EPYC, Intel Xeon).", "r²SCAN+rVV10 search for saddles and their ends in our DFT code, with the learned potential PET-MAD choosing the steps, 3 runs (120 atoms): 1,508 to 20,063 s each on 32 vCPUs (AMD EPYC, Intel Xeon).", "r²SCAN+rVV10 relaxation of a molecule in our DFT code, with the learned potential PET-MAD choosing the steps, 2 runs (5 to 6 atoms): 21 to 68 s each on 8 vCPUs (Intel Xeon).", "r²SCAN+rVV10 single point of a molecule in our DFT code, with a search for lower electronic states, 2 runs (5 to 6 atoms): 27 to 74 s each on 8 vCPUs (Intel Xeon).", "rev-vdW-DF2 single point in our DFT code, with a search for lower electronic states, 4 runs (84 to 120 atoms): 80 to 353 s each on 16 vCPUs (AMD EPYC, Intel Xeon).", "optB88-vdW single point in our DFT code, with a search for lower electronic states, 4 runs (84 to 120 atoms): 81 to 276 s each on 16 vCPUs (AMD EPYC, Intel Xeon).", "HSE06-D3(BJ) single point in our DFT code, with a search for lower electronic states, 4 runs (84 to 120 atoms): 457 to 1,675 s each on 16 vCPUs (Intel Xeon).", "a run of our DFT code that needed more memory, 4 runs (114 to 120 atoms): 1,464 to 7,415 s each on 16 vCPUs (AMD EPYC, Intel Xeon).", "ωB97M-V single point in our DFT code, with a search for lower electronic states, 2 runs (114 to 115 atoms): 1,263 to 1,944 s each on 32 vCPUs (AMD EPYC).", "rev-vdW-DF2 single point of a molecule in our DFT code, with a search for lower electronic states, 2 runs (33 to 36 atoms): 27 to 69 s each on 16 vCPUs (AMD EPYC).", "optB88-vdW single point of a molecule in our DFT code, with a search for lower electronic states, 2 runs (33 to 36 atoms): 40 to 80 s each on 16 vCPUs (Intel Xeon).", "HSE06-D3(BJ) single point of a molecule in our DFT code, with a search for lower electronic states (36 atoms): 16 s on one H200.", "rev-vdW-DF2 single point of a molecule in our DFT code, with a search for lower electronic states, 2 runs (5 to 6 atoms): 15 to 192 s each on 8 vCPUs (Intel Xeon).", "optB88-vdW single point of a molecule in our DFT code, with a search for lower electronic states, 2 runs (5 to 6 atoms): 14 to 48 s each on 8 vCPUs (Intel Xeon).", "HSE06-D3(BJ) single point of a molecule in our DFT code, with a search for lower electronic states, 2 runs (5 to 6 atoms): 14 to 182 s each on 8 vCPUs (Intel Xeon).", "rev-vdW-DF2 single points on 5 structures in our DFT code, with a search for lower electronic states (120 atoms): 596 s on 16 vCPUs (Intel Xeon).", "optB88-vdW single points on 5 structures in our DFT code, with a search for lower electronic states (120 atoms): 1,216 s on 16 vCPUs (Intel Xeon).", "HSE06-D3(BJ) single points on 5 structures in our DFT code, with a search for lower electronic states (120 atoms): 8,330 s on 16 vCPUs (Intel Xeon).", "ωB97M-V single point of a molecule in our DFT code, with a search for lower electronic states (36 atoms): 22 s on one H200.", "ωB97M-V single point of a molecule in our DFT code, with a search for lower electronic states (6 atoms): 123 s on 8 vCPUs (Intel Xeon).", "ωB97M-V single point in our DFT code, with a search for lower electronic states, 2 runs (84 to 120 atoms): 1,241 to 7,074 s each on 16 vCPUs (AMD EPYC, Intel Xeon).", "rev-vdW-DF2 single points on 4 structures in our DFT code, with a search for lower electronic states, 2 runs (120 atoms): 401 to 593 s each on 16 vCPUs (AMD EPYC, Intel Xeon).", "optB88-vdW single points on 4 structures in our DFT code, with a search for lower electronic states, 2 runs (120 atoms): 1,157 to 1,166 s each on 16 vCPUs (Intel Xeon).", "HSE06-D3(BJ) single points on 4 structures in our DFT code, with a search for lower electronic states, 2 runs (120 atoms): 4,701 to 5,507 s each on 16 vCPUs (Intel Xeon).", "ωB97M-V single points on 4 structures in our DFT code, with a search for lower electronic states, 2 runs (120 atoms): 6,821 to 15,298 s each on 32 vCPUs (AMD EPYC, Intel Xeon).", "HSE06-D3(BJ) single point of a molecule in our DFT code, with a search for lower electronic states (33 atoms): 221 s on 16 vCPUs (Intel Xeon).", "ωB97M-V single point of a molecule in our DFT code, with a search for lower electronic states (33 atoms): 377 s on 16 vCPUs (Intel Xeon).", "r²SCAN+rVV10 force constants by finite differences in our DFT code, 14 runs (36 to 120 atoms): 360 to 3,807 s each on 16 vCPUs (AMD EPYC, Intel Xeon).", "r²SCAN+rVV10 force constants by finite differences in our DFT code (5 atoms): 364 s on 8 vCPUs (Intel Xeon)."]}